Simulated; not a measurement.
{"formula": "BN", "crystal": "cubic BN", "space_group": "F-43m", "property": "how much a point defect lowers the lattice thermal conductivity", "of": {"defect": "W on B's site", "site": "4a (0, 0, 0)", "charge": 0, "unpaired_electrons": 1, "guest's_distance_from_that_site_in_r²SCAN_Å": 0.14, "masses_amu": {"W": 183.8, "B": 10.8}, "1e20_per_cm3_as_percent_of_the_atoms": 0.059}, "series": ["Defects on B's site in cubic BN, at a charge of 0, as scatterers of heat", "W on B's site in cubic BN, at each charge, as a scatterer of heat", "W on B's site in different crystals, at a charge of 0, as a scatterer of heat"], "method": {"programs": "VASP 6.6.1 for the forces, phono3py 4.13 for three-phonon scattering and the Boltzmann equation, FourPhonon 1.3 for four-phonon scattering, and our own scripts for the sum over the three lowest branches, isotope scattering (by Tamura's formula), relaxations, force constants and T-matrix", "steps": ["The defect's spin and starting structure were taken from a separate search of ours in VASP, among several structures. By that search's energies in r²SCAN, set against HSE06's band edges, this is its stable charge for Fermi levels from 4.42 to 5.73 eV above the valence-band top, in a gap of 5.79 eV.", "It was relaxed in r²SCAN in supercells of 64 and 216 sites, and from r²SCAN's structure in HSE06 and in PBEsol in 64, each at that method's own lattice constants, with its spin held. Since one k-point can distort a defect in the small supercell, r²SCAN relaxed it there with 4 symmetric ones, and the force that one alone then leaves was taken out of the other two methods' relaxations. Its distances and stretching constants are given for the large supercell in r²SCAN, and for the small one in the other two. ", "In each of those, force constants were calculated for the guest and its first neighbours, and for any far-moved or spin-bearing atoms and their neighbours, by moves of ±0.02 Å, with symmetry used for equivalent atoms. In r²SCAN's small supercell that was done for the nearest 17 atoms, out to about the second neighbours, and every method takes the outer ones' part from there. HSE06 and PBEsol take the change from the small supercell to the large one from r²SCAN. Further out, to about 7 Å, the change in the force constants comes from the defect's strain and the pure crystal's third-order constants.", "Each phonon's rate of scattering is the T-matrix's, which holds to all orders for one defect in an endless crystal (after Mingo and others, 2010). It's averaged over the defect's orientations, multiplied by the concentration, and added to the phonon's other rates. A rate that is given for a frequency is a weighted mean over the phonons within about 12% of it, each scaled to it as the fourth power (or within about 20% and as the square, for the pure crystal's). So near a sharp resonance it can be far from the rate at that very frequency. Mass and bonds interfere, so their separate parts don't add up to the whole. A resonance here is a frequency at which one scattering channel's phase shift rises through an odd multiple of π/2, where that channel scatters as strongly as it can. It may be sharp or very broad, and is counted only if the shift goes on by at least 0.1π before it falls back. The shifts are found with the crystal's spectrum smoothed over about 0.2% of its highest frequency, so a resonance that needs a sharper feature of that spectrum, such as a flat band's edge, isn't counted. In 200 tests on coarser grids of frequencies and wavevectors, 96% gave the same result within 3%. In the others the lowest resonance moved by up to 60%, or was found on only one grid.", "The pure crystal was relaxed in each method, at 0 K and with no thermal expansion. HSE06's was relaxed in r²SCAN with the hybrid's change in the forces and stress added, as found in a supercell of 64 atoms.", "Its harmonic force constants come from moving each atom by ±0.02 Å, in r²SCAN in a supercell of 216 atoms. HSE06's and PBEsol's are those, plus the method's own difference from r²SCAN in 64 atoms. Each supercell has one k-point, away from Γ, and a cutoff of 420 eV. The dipoles' long-range part has VASP's Born charges in PBEsol, and the electronic permittivity in r²SCAN from our DFT code. It's multiplied by 0.97 in HSE06 and 0.83 in PBEsol, as fitted to their distant force constants.", "Its third- and fourth-order constants were fitted to the forces in small, randomly shaken supercells, in r²SCAN and in PBEsol. HSE06 has no fit of its own. It takes r²SCAN's, with the third order multiplied by 1.06, the ratio of the two methods' cubic forces in one shaken supercell.", "The conductivity is the lattice's alone, with three-phonon, four-phonon and natural isotope scattering, and is a mean over directions unless one is named. Relaxation times were summed over a mesh of 29,791 wavevectors, except in the three lowest branches, which our own script summed over 6,000 distinct ones that crowd towards Γ. There the three- and four-phonon rates are interpolated, with the three-phonon ones near Γ calculated on meshes two and four times as fine. For longer waves than were calculated, both are taken to fall as the square of the frequency. What the full solution of the Boltzmann equation adds to the relaxation times' result was taken from a mesh of 9,261 wavevectors, and the tunnelling between branches was added."], "known_error": "This method missed our pass mark against measurements at 300 K. For 11 impurities that give few free carriers, r²SCAN's added thermal resistivity is typically off by a factor of 1.6, either way, where the mark was 1.5. The worst three are off by 2.5 to 3, and the conductivity itself typically by 22%. Of 21 pairs of their samples that differ clearly, 15 are in the right order. A twelfth impurity gave no result. The change in the force constants is cut off beyond the nearest atoms, in every method alike. Against r²SCAN's own forces for a frozen sound wave, on ten dopants, that put the bonds' part of the scattering off by about 10% in the middle of the acoustic band, and by a typical factor of 1.5 (2.7 at worst) at the lowest frequencies tested, either way. Against published calculations of 12 defects, r²SCAN's added resistivity is within 40% for nine. For three shallow dopants it's about two to four times smaller than theirs, which we haven't explained."}, "results": {"r²SCAN": {"mean_conductivity_at_300_K_W_per_m_K": {"pure": 788, "1e17 per cm³": 779, "1e18 per cm³": 742, "1e19 per cm³": 594, "1e20 per cm³": 257, "1e21 per cm³": 54.7}, "defects_per_cm3_that_lower_it_by": {"a tenth": 2.3e+18, "half": 4.1e+19}, "with_1e20_defects_per_cm3": {"fall_at_300_K_percent": 67, "added_thermal_resistivity_at_300_K_m_K_per_kW": 2.6, "conductivity_at_300_K_with_part_of_the_scattering_W_per_m_K": {"the change of mass alone": 313, "the change of the bonds alone": 294}, "other_conductivities_W_per_m_K": {"at 200 K": {"pure": 1530, "with_defects": 276}, "at 400 K": {"pure": 588, "with_defects": 247}, "at 600 K": {"pure": 414, "with_defects": 219}, "with boundaries that limit free paths to 20 nm, at 300 K": {"pure": 67.5, "with_defects": 53.7}, "with boundaries that limit free paths to 100 nm, at 300 K": {"pure": 216, "with_defects": 125}, "with boundaries that limit free paths to 1000 nm, at 300 K": {"pure": 535, "with_defects": 203}}, "below_which_half_of_the_heat_is_carried_by_relaxation_times_at_300_K": {"frequency_THz": {"pure": 11}, "free_path_nm": {"pure": 270}}, "mean_scattering_rates_of_phonons_at_300_K_per_ns": {"3 THz": {"by_the_defects": 430, "by_their_mass_alone": 9.4, "by_their_bonds_alone": 0.67, "in_the_pure_crystal": 5.4}, "4 THz": {"by_the_defects": 190, "by_their_mass_alone": 83, "by_their_bonds_alone": 2.5, "in_the_pure_crystal": 9.0}, "6 THz": {"by_the_defects": 33, "by_their_mass_alone": 550, "by_their_bonds_alone": 29, "in_the_pure_crystal": 19}, "8 THz": {"by_the_defects": 44, "by_their_mass_alone": 110, "by_their_bonds_alone": 310, "in_the_pure_crystal": 27}, "12 THz": {"by_the_defects": 110, "by_their_mass_alone": 54, "by_their_bonds_alone": 180, "in_the_pure_crystal": 39}, "16 THz": {"by_the_defects": 150, "by_their_mass_alone": 54, "by_their_bonds_alone": 160, "in_the_pure_crystal": 69}}}, "lowest_resonance": {"frequency_THz": 2.8}, "the_guest's_neighbours": [{"to": "2 N", "distance_Å": 1.87, "stretching_constant_eV_per_Å2": 29.8}, {"to": "2 N", "distance_Å": 1.94, "stretching_constant_eV_per_Å2": 24.6}], "B's_neighbours_in_the_pure_crystal": [{"to": "4 N", "distance_Å": 1.56, "stretching_constant_eV_per_Å2": 9.3}], "principal_stiffnesses_against_moving_that_atom_alone_eV_per_Å2": {"W": [35.7, 35.9, 45.7], "B in the pure crystal": [33.1, 33.1, 33.1]}}, "HSE06": {"mean_conductivity_at_300_K_W_per_m_K": {"pure": 879, "1e17 per cm³": 868, "1e18 per cm³": 826, "1e19 per cm³": 657, "1e20 per cm³": 280, "1e21 per cm³": 59.9}, "defects_per_cm3_that_lower_it_by": {"a tenth": 2.2e+18, "half": 3.9e+19}, "with_1e20_defects_per_cm3": {"fall_at_300_K_percent": 68, "added_thermal_resistivity_at_300_K_m_K_per_kW": 2.4, "conductivity_at_300_K_with_part_of_the_scattering_W_per_m_K": {"the change of mass alone": 331, "the change of the bonds alone": 312}, "other_conductivities_W_per_m_K": {"at 200 K": {"pure": 1720, "with_defects": 298}, "at 400 K": {"pure": 651, "with_defects": 270}, "at 600 K": {"pure": 460, "with_defects": 242}, "with boundaries that limit free paths to 20 nm, at 300 K": {"pure": 69.4, "with_defects": 55.6}, "with boundaries that limit free paths to 100 nm, at 300 K": {"pure": 226, "with_defects": 132}, "with boundaries that limit free paths to 1000 nm, at 300 K": {"pure": 579, "with_defects": 219}}, "below_which_half_of_the_heat_is_carried_by_relaxation_times_at_300_K": {"frequency_THz": {"pure": 11}, "free_path_nm": {"pure": 310}}, "mean_scattering_rates_of_phonons_at_300_K_per_ns": {"3 THz": {"by_the_defects": 130, "by_their_mass_alone": 8.7, "by_their_bonds_alone": 0.74, "in_the_pure_crystal": 4.7}, "4 THz": {"by_the_defects": 200, "by_their_mass_alone": 71, "by_their_bonds_alone": 2.9, "in_the_pure_crystal": 8.4}, "6 THz": {"by_the_defects": 31, "by_their_mass_alone": 660, "by_their_bonds_alone": 65, "in_the_pure_crystal": 16}, "8 THz": {"by_the_defects": 41, "by_their_mass_alone": 120, "by_their_bonds_alone": 230, "in_the_pure_crystal": 23}, "12 THz": {"by_the_defects": 110, "by_their_mass_alone": 57, "by_their_bonds_alone": 180, "in_the_pure_crystal": 35}, "16 THz": {"by_the_defects": 140, "by_their_mass_alone": 55, "by_their_bonds_alone": 160, "in_the_pure_crystal": 65}}}, "lowest_resonance": {"frequency_THz": 2.5}, "the_guest's_neighbours": [{"to": "2 N", "distance_Å": 1.85, "stretching_constant_eV_per_Å2": 32.6}, {"to": "2 N", "distance_Å": 1.93, "stretching_constant_eV_per_Å2": 26.6}], "B's_neighbours_in_the_pure_crystal": [{"to": "4 N", "distance_Å": 1.56, "stretching_constant_eV_per_Å2": 10.5}], "principal_stiffnesses_against_moving_that_atom_alone_eV_per_Å2": {"W": [35.6, 37.3, 46.9], "B in the pure crystal": [34.8, 34.8, 34.8]}}, "PBEsol": {"mean_conductivity_at_300_K_W_per_m_K": {"pure": 844, "1e17 per cm³": 835, "1e18 per cm³": 797, "1e19 per cm³": 636, "1e20 per cm³": 268, "1e21 per cm³": 58.0}, "defects_per_cm3_that_lower_it_by": {"a tenth": 2.5e+18, "half": 4e+19}, "with_1e20_defects_per_cm3": {"fall_at_300_K_percent": 68, "added_thermal_resistivity_at_300_K_m_K_per_kW": 2.5, "conductivity_at_300_K_with_part_of_the_scattering_W_per_m_K": {"the change of mass alone": 324, "the change of the bonds alone": 319}, "other_conductivities_W_per_m_K": {"at 200 K": {"pure": 1640, "with_defects": 291}, "at 400 K": {"pure": 626, "with_defects": 258}, "at 600 K": {"pure": 436, "with_defects": 229}, "with boundaries that limit free paths to 20 nm, at 300 K": {"pure": 69.5, "with_defects": 55.0}, "with boundaries that limit free paths to 100 nm, at 300 K": {"pure": 225, "with_defects": 128}, "with boundaries that limit free paths to 1000 nm, at 300 K": {"pure": 566, "with_defects": 208}}, "below_which_half_of_the_heat_is_carried_by_relaxation_times_at_300_K": {"frequency_THz": {"pure": 11}, "free_path_nm": {"pure": 290}}, "mean_scattering_rates_of_phonons_at_300_K_per_ns": {"3 THz": {"by_the_defects": 170, "by_their_mass_alone": 10, "by_their_bonds_alone": 0.63, "in_the_pure_crystal": 5.2}, "4 THz": {"by_the_defects": 400, "by_their_mass_alone": 93, "by_their_bonds_alone": 2.3, "in_the_pure_crystal": 9.2}, "6 THz": {"by_the_defects": 38, "by_their_mass_alone": 480, "by_their_bonds_alone": 21, "in_the_pure_crystal": 17}, "8 THz": {"by_the_defects": 45, "by_their_mass_alone": 110, "by_their_bonds_alone": 180, "in_the_pure_crystal": 23}, "12 THz": {"by_the_defects": 110, "by_their_mass_alone": 54, "by_their_bonds_alone": 190, "in_the_pure_crystal": 37}, "16 THz": {"by_the_defects": 150, "by_their_mass_alone": 58, "by_their_bonds_alone": 150, "in_the_pure_crystal": 69}}}, "lowest_resonance": {"frequency_THz": 3.3}, "the_guest's_neighbours": [{"to": "2 N", "distance_Å": 1.84, "stretching_constant_eV_per_Å2": 32.8}, {"to": "2 N", "distance_Å": 1.95, "stretching_constant_eV_per_Å2": 25.2}], "B's_neighbours_in_the_pure_crystal": [{"to": "4 N", "distance_Å": 1.56, "stretching_constant_eV_per_Å2": 10.0}], "principal_stiffnesses_against_moving_that_atom_alone_eV_per_Å2": {"W": [32.4, 43.0, 46.9], "B in the pure crystal": [33.0, 33.0, 33.0]}}}, "agreement": "At 300 K, 1e20 of these defects per cm³ lower the mean conductivity by 67% in r²SCAN, 68% in HSE06 and 68% in PBEsol. So the methods agree closely on the added resistivity, whose largest value is 1.08 times the smallest. Beside that of the B that it replaces, the guest's mean stiffness is 18% higher in r²SCAN, 15% higher in HSE06 and 24% higher in PBEsol. In every method the changes of mass and of the bonds scatter about equally. The lowest resonance is at 2.8 THz in r²SCAN, 2.5 THz in HSE06 and 3.3 THz in PBEsol.", "structure": {"host": {"cell_in_Å": {"r²SCAN": {"a": 3.613}, "HSE06": {"a": 3.597}, "PBEsol": {"a": 3.607}}, "sites_in_r²SCAN": [["B", "4a", 0.0, 0.0, 0.0], ["N", "4c", 0.25, 0.25, 0.25]], "starting_structure": "a measured one from the Crystallography Open Database"}, "the_guest's_place_in_r²SCAN_as_fractions_of_the_cell": [0.999, 0.999, 0.961], "nearby_atoms_in_r²SCAN_in_Å_from_the_guest_with_x_along_a_and_y_in_the_plane_of_a_and_b": [["W", 0.0, 0.0, 0.0], ["N", -1.13, 1.13, -0.97], ["N", 1.13, -1.13, -0.97], ["N", 1.07, 1.07, 1.22], ["N", -1.06, -1.06, 1.22], ["B", -1.88, 0.04, -1.72], ["B", 0.04, -1.88, -1.72], ["B", -0.03, 1.89, -1.72], ["B", 1.89, -0.03, -1.72], ["B", -1.85, -1.85, 0.18], ["B", 1.85, 1.85, 0.18], ["B", 1.89, -1.88, 0.12], ["B", -1.88, 1.89, 0.12], ["B", 1.85, 0.03, 2.0], ["B", -0.03, -1.84, 2.0], ["B", -1.84, -0.03, 2.0], ["B", 0.03, 1.85, 2.0]]}, "notes": {"on all the methods": ["These values are for this defect alone, spread at random, with no clusters or precipitates. The higher concentrations may be far more than the crystal can dissolve.", "Scattering by the defect's spin, or by its hopping between equivalent distortions, is left out.", "Spin–orbit coupling is left out.", "In r²SCAN, the added resistivity at 1e20 per cm³ changes by 1.4% without the finest mesh of wavevectors, by relaxation times, and by 2.6% if the second neighbours' own force constants come from the strain alone.", "In the small supercell, one k-point leaves a force of up to 0.18 eV/Å in r²SCAN on the structure that was relaxed with several. So the defect feels its periodic images strongly there, and the other methods' differences from r²SCAN are less sure.", "The pure crystal's own force constants and scattering rates were calculated once beforehand, in 86 core-hours, which the runs below leave out."], "on PBEsol": ["Its highest filled level lies only 0.36 eV below the lowest empty one of that spin. The force constants are sensitive to that gap, and phonons may also scatter by exciting the electrons, which is left out.", "Left free, it lost some of the symmetry of r²SCAN's structure in the small supercell, but gained under 1 meV by that. The single k-point lacks that symmetry too and is the likely cause, so it was relaxed again with the symmetry held, and that is the structure used."]}, "run_times": ["r²SCAN relaxation in VASP, 2 runs (64 to 216 atoms): 550 to 1,104 s each on 32 vCPUs (AMD EPYC).", "r²SCAN relaxation in VASP (64 atoms): 61 s on 16 vCPUs (Intel Xeon).", "r²SCAN force constants in VASP (64 atoms): 2,854 s on 16 vCPUs (AMD EPYC).", "the change in the force constants, and the supercell's stability, 4 runs: 1 to 2 s each on 4 vCPUs (AMD EPYC).", "r²SCAN force constants in VASP, 5 runs (216 atoms): 1,293 to 2,326 s each on 32 vCPUs (AMD EPYC).", "the change in the force constants, matched between the supercells, 3 runs: 1 s each on 4 vCPUs (Intel Xeon).", "the T-matrix, and the Boltzmann equation in phono3py, 3 runs: 263 to 420 s each on 16 vCPUs (AMD EPYC, Intel Xeon).", "the scattering's phase shifts, for any resonances, 3 runs: 77 to 87 s each on 16 vCPUs (Intel Xeon).", "HSE06 relaxation in VASP (64 atoms): 321 s on 16 vCPUs (AMD EPYC).", "HSE06 single point, with the orbitals' phases, in VASP (64 atoms): 167 s on 16 vCPUs (Intel Xeon).", "HSE06 force constants in VASP (64 atoms): 6,881 s on 16 vCPUs (AMD EPYC).", "PBEsol relaxation in VASP, 2 runs (64 atoms): 108 to 110 s each on 16 vCPUs (AMD EPYC).", "PBEsol force constants in VASP (64 atoms): 542 s on 16 vCPUs (AMD EPYC)."]}